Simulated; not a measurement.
{"formula": "CePt2Ge2", "space_group": "P4/nmm", "property": "a calculation that gave no result", "of": {"calculation": "magnetocrystalline anisotropy", "settings": {"functional": "r2SCAN", "self-consistent": false}}, "method": {"name": "magnetocrystalline anisotropy, for the crystal as relaxed in r²SCAN", "program": "dft"}, "notes": ["The remaining notes are on the crystal's structure and ground state.", "A real form can lie above another if it is made at high pressure or temperature. DFT can also misrank two forms, as r²SCAN puts rutile above anatase, and hcp Co above bcc.", "r²SCAN leaves the 4f electron of trivalent Ce at the Fermi level, which can make an insulator a metal. A partly filled 4f shell has several states in r²SCAN, and a calculation can end in one that is up to 0.1 eV per atom above the lowest.", "r²SCAN can give a metal moments that are too large, or that the real one lacks, and can choose the wrong order."], "caution": "The crystal's structure or ground state is in some doubt; see the notes after the results.", "structure": {"origin_choice": 2, "cell": {"a": 4.399, "c": 9.873}, "sites": [["Ce", "2c", 0.25, 0.25, 0.2548], ["Pt", "2a", 0.75, 0.25, 0], ["Pt", "2c", 0.25, 0.25, 0.6215], ["Ge", "2b", 0.75, 0.25, 0.5], ["Ge", "2c", 0.25, 0.25, 0.8713]], "relaxed_in": "r²SCAN", "starting_structure": "a calculated one from the Materials Project"}, "ground_state": {"method": "r²SCAN", "program": "dft", "energy_above_hull_meV_per_atom": 11, "magnetic_order": "antiferromagnetic"}, "notes_on_the_results": {"notes": ["The anisotropy is not settled, since the spins' response to spin–orbit coupling could not be solved.", "The remaining notes are on the crystal's structure and ground state.", "The crystal lies 11 meV per atom above another structure of this formula, one built by analogy with a form of LaPt₂Ge₂, in space group P2_1/c.", "Spin–orbit coupling takes the ground state's density of states at the Fermi level from 0.59 to 0.19 per eV per atom. So large a change may come from a sharp peak, and is then unreliable."]}, "run_times": {"this_calculation": ["r²SCAN single point with force-theorem magnetic anisotropy, stopped by an error (20 atoms, 96 k-points, spin-polarised): 5.7 min on 16 vCPUs (AMD EPYC)."]}}